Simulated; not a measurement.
{"formula": "HfGeTe4", "space_group": "Cmc2_1", "property": "lattice thermal conductivity", "of": {"temperature_K": 600}, "method": {"name": "the phonons' Boltzmann equation with three-phonon, four-phonon and isotope scattering, and wave-like tunnelling between branches, on forces from r²SCAN+rVV10", "program": "The DFT code, phono3py 4.13 and FourPhonon 1.3, with our own scripts for the force constants", "known_error": "In our test of r²SCAN+rVV10 near 300 K on 14 crystals of layers or chains, and none of molecules, it was typically a factor of 1.4 from the measured value, and mostly too high."}, "notes": ["The conductivity is a mean over directions, for the perfect lattice as it is at 0 K, whether or not that survives to this temperature.", "The force constants were fitted to the forces in 118 randomly displaced supercells, with Born charges found by perturbation theory with r²SCAN.", "Across weak bonds the value is the least sure: in three layered crystals, other random supercells moved it by 11 to 24%, and the ratio of the best direction to the worst by up to 37%.", "The strongest bonds set the cubic forces' share, which says little of a loosely held atom.", "The carriers' medians are weighted by the heat that each mode carries, and that of the free path needn't be the product of the other two. These medians follow whichever modes still carry the heat, so more scattering can raise them.", "The carriers' speed along a direction is only its part that way, and the figures that name no direction are of the mean.", "Branches are counted from the lowest at each wavevector.", "The phonons' mesh has 850 wavevectors, and a listed mode's share of the heat is that of all its equivalent wavevectors together. The modes nearest Γ also stand for the longer waves that the mesh misses, so their shares, and those of the lowest frequencies, depend on the mesh.", "Tunnelling between branches is in the conductivity, and is left out of the shares of the heat and of the medians.", "An element's sites are numbered in the order in which the structure lists them.", "Wavevectors q are in the reciprocal axes of the conventional cell. After ≡ comes the shortest equivalent one.", "The values leave out spin–orbit coupling.", "The remaining notes are on the crystal's structure and ground state.", "With spin–orbit coupling a gap in r²SCAN+rVV10 is usually too narrow, so it needn't be nearer the real one than the gap without."], "caution": "The crystal's structure or ground state is in some doubt; see the notes after the results.", "values": {"conductivity_W_per_m_K": 1.6, "conductivity_by_axis_W_per_m_K": {"a": 3.1, "b": 0.49, "c": 1.2}, "isotopically_pure_conductivity_W_per_m_K": 1.6, "conductivity_in_100_nm_grains_W_per_m_K": 1.2, "conductivity_by_axis_within_one_100_nm_grain_W_per_m_K": {"a": 2.4, "b": 0.29, "c": 0.88}, "frequency_below_which_heat_is_carried_in_100_nm_grains_cm-1": {"50%": 38, "90%": 81}, "percent_of_heat_by_the_lowest_three_branches_in_100_nm_grains": 61, "lattice_thermal_diffusivity_mm2_per_s": 1.2, "isochoric_heat_capacity_MJ_per_m3_K": 1.39, "heat_carriers": {"median_free_path_nm": 21, "median_speed_km_per_s": 1.6, "median_lifetime_ps": 13, "percent_of_heat_capacity_that_carries_half_the_heat": 1.5}, "heat_carriers_along_the_best_direction": {"median_speed_km_per_s": 1.4, "median_lifetime_ps": 10, "percent_of_heat_capacity_that_carries_half_the_heat": 1.7}, "heat_carriers_along_the_worst_direction": {"median_speed_km_per_s": 1.1, "median_lifetime_ps": 44, "percent_of_heat_capacity_that_carries_half_the_heat": 0.11}, "frequency_below_which_heat_is_carried_cm-1": {"50%": 31, "90%": 72}, "percent_of_heat_by_frequency_cm-1": {"0 to 10": 6, "10 to 20": 23, "20 to 30": 19, "30 to 40": 16, "40 to 50": 10, "50 to 60": 8, "60 to 70": 7, "70 to 80": 4, "80 to 90": 3, "over 90": 5}, "percent_of_heat_by_branch": {"1": 22, "2": 22, "3": 26, "4": 6, "5": 6, "6": 4, "7 to 36": 14}, "modes_that_carry_the_most_heat": [{"branch": 3, "at": "q = (1/17, 1/5, 0)", "equivalent_wavevectors": 4, "frequency_cm-1": 19, "speed_km_per_s": 3.2, "lifetime_ps": 45, "percent_of_heat": 2.6}, {"branch": 3, "at": "q = (1/17, 0, 0)", "equivalent_wavevectors": 2, "frequency_cm-1": 18, "speed_km_per_s": 3.5, "lifetime_ps": 64, "percent_of_heat": 2.6}, {"branch": 3, "at": "q = (1/17, 1/5, 1/5)", "equivalent_wavevectors": 8, "frequency_cm-1": 26, "speed_km_per_s": 2.8, "lifetime_ps": 23, "percent_of_heat": 1.9}, {"branch": 2, "at": "q = (1/17, 0, 0)", "equivalent_wavevectors": 2, "frequency_cm-1": 9, "speed_km_per_s": 1.8, "lifetime_ps": 160, "percent_of_heat": 1.8}, {"branch": 3, "at": "q = (1/17, 0, 1/5)", "equivalent_wavevectors": 4, "frequency_cm-1": 24, "speed_km_per_s": 3.0, "lifetime_ps": 29, "percent_of_heat": 1.6}, {"branch": 3, "at": "q = (0, 1/5, 0)", "equivalent_wavevectors": 2, "frequency_cm-1": 8, "speed_km_per_s": 2.0, "lifetime_ps": 160, "percent_of_heat": 1.6}, {"branch": 2, "at": "q = (1/17, 1/5, 1/5)", "equivalent_wavevectors": 8, "frequency_cm-1": 18, "speed_km_per_s": 2.0, "lifetime_ps": 36, "percent_of_heat": 1.5}, {"branch": 3, "at": "q = (0, 0, 1/5)", "equivalent_wavevectors": 2, "frequency_cm-1": 19, "speed_km_per_s": 2.8, "lifetime_ps": 41, "percent_of_heat": 1.5}], "heat_capacity_weighted_anharmonic_linewidth_percent_of_frequency": 2.9, "cubic_forces_at_classical_thermal_displacements_percent_of_harmonic": 26, "four_phonon_percent_of_heat_carrying_phonons_scattering": 8, "tunnelling_percent_of_conductivity": 5}, "structure": {"cell": {"a": 3.996, "b": 16.154, "c": 11.028}, "sites": [["Hf", "4a", 0, 0.1531, 0], ["Ge", "4a", 0, 0.2716, 0.1893], ["Te", "4a", 0, 0.1208, 0.7276], ["Te", "4a", 0, 0.2231, 0.4237], ["Te", "4a", 0, 0.3982, 0.6869], ["Te", "4a", 0, 0.4805, 0.4696]], "relaxed_in": "r²SCAN+rVV10", "starting_structure": "a measured one from the Crystallography Open Database"}, "ground_state": {"method": "r²SCAN+rVV10", "program": "dft", "energy_above_hull_meV_per_atom": 0, "magnetic_order": "none"}, "notes_on_the_results": {"notes": ["The conductivity would be 11% higher without four-phonon scattering, and 5% lower in the relaxation-time approximation.", "Our own correction for the longest sound waves, which phono3py's mesh samples poorly, gives 10% of the conductivity.", "The grains' walls are taken to scatter every phonon. The conductivity in grains includes 0.07 W/(m K) of tunnelling, which was calculated again with the walls' scattering added to the modes' widths. The values by axis within one grain include tunnelling.", "Tunnelling isn't calculated again for the mean values without four-phonon scattering and with one isotope of each element, but is held at 0.07 W/(m K).", "By the fitted force constants, the lowest optical mode at Γ is 41 cm⁻¹, moving the atoms mostly along a, with 70% of its kinetic energy on Te (30% on Te3 and 20% on Te4) and 29% on Hf; and the lowest mode of the waves that double the cell, at the zone-boundary point q = (1, 0, 0) ≡ (0, 1, 0), is 21 cm⁻¹, moving the atoms mostly along a, with 66% of its kinetic energy on Te (19% on Te3 and 18% on Te2) and 25% on Hf. Under 40 cm⁻¹ the fit can be off by tens of cm⁻¹, and can hide a weak instability. A mode can be low because its atoms are heavy, so these shares needn't show which atom is held most loosely.", "A separate calculation of its harmonic spectrum, by frozen waves, found no imaginary mode at its own wavevectors.", "The remaining notes are on the crystal's structure and ground state.", "In r²SCAN+rVV10, a gap as narrow as this crystal's is often half the real one, or less."]}, "run_times": {"this_property": ["Drawing of randomly displaced supercells: 1 s on 4 vCPUs (Intel Xeon).", "r²SCAN+rVV10 single point, 83 runs: from 26 s (48 atoms, 4 k-points) to 3.0 min (60 atoms, 4 k-points) on 4 vCPUs, summing to 87 min.", "r²SCAN+rVV10 single point, 31 runs: from 9 s (36 atoms, 2×2×2 k-mesh) to 4.2 min (60 atoms, 18 k-points) on 16 vCPUs, summing to 18 min.", "r²SCAN+rVV10 single point, 8 runs (60 atoms): from 3 s to 4 s (both of those: 2×2×2 k-mesh) on one H100 GPU, summing to 29 s.", "r²SCAN DFPT permittivity and Born charges with their ground state (12 atoms, 120 k-points, further k-points of its own for the field's response): 5.6 min on 4 vCPUs (AMD EPYC 9R45).", "phono3py and FourPhonon, phonon Boltzmann transport with three-phonon scattering and randomly sampled four-phonon processes, after a fit of force constants to given forces (12 atoms, 850 three-phonon q-points): 4.4 min on 16 vCPUs (AMD EPYC).", "Together these used 12 vCPU-hours and 29 s of an H100."]}}